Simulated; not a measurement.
{"formula": "Li2TcBr6", "space_group": "R-3", "property": "band gap", "method": {"name": "HSE06, without phonons or spin–orbit coupling", "program": "dft", "known_error": "In our one test on a magnet of a 4d or 5d metal HSE06's gap was about 2 eV wider than the measured one, and in 44 magnetic insulators of 3d metals it missed by 0.7 eV on average."}, "notes": ["Whether the gap is direct is judged in the zone of the magnetic cell, which is twice as large as the crystal's primitive cell and folds its bands.", "Excitations within a partly filled d shell can absorb light far below this gap.", "The remaining notes are on the crystal's structure and ground state.", "r²SCAN+rVV10 can choose the wrong magnetic order, or give one to a crystal that really has none."], "values": {"band_gap_eV": 2.73, "gap_type": "indirect", "least_direct_gap_eV": 2.77}, "structure": {"cell": {"a": 6.546, "c": 18.326}, "sites": [["Li", "6c", 0, 0, 0.3319], ["Tc", "3a", 0, 0, 0], ["Br", "18f", 0.0038, 0.3155, 0.0801]], "relaxed_in": "r²SCAN+rVV10", "starting_structure": "a calculated one, made by putting other elements into a structure from the Materials Project or the Crystallography Open Database and relaxing it with the learned potential PET-OMat"}, "ground_state": {"method": "r²SCAN+rVV10", "program": "dft", "energy_above_hull_meV_per_atom": 0, "band_gap_eV": 1.83, "magnetic_order": "antiferromagnetic"}, "run_times": {"this_property": ["HSE06 single point with band energies (18 atoms, 18 k-points, bands at 8 k-points, spin-polarised): 62 s on 16 vCPUs (Intel Xeon)."]}}